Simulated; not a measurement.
{"formula": "DyIrIn", "space_group": "P-62m", "property": "plasma frequency and Fermi velocity", "method": {"name": "r²SCAN", "program": "Our DFT code and BoltzTraP2 26.3.1", "known_error": "In our tests on 28 metals, its plasma frequencies missed the measured ones by 13% in the median and were mostly too high, most of all in the magnets Fe and FeSn, at 1.7 and 2.6 times the measured."}, "notes": ["BoltzTraP2 interpolated the bands from 240 irreducible k-points. The sums over the Fermi surface are at 300 K, without spin–orbit coupling. The plasma frequency is Drude's, unscreened. All electrons are taken to have one mean free path λ, which isn't calculated. Correlations that make electrons heavier are left out.", "The remaining notes are on the crystal's structure and ground state.", "Dy is calculated as trivalent, with its 4f electrons held in the core, so their moment and levels are left out. Its PAW file is pslibrary's, regenerated with an added f projector that was set by agreement with VASP.", "The ground state's values with spin–orbit coupling are our DFT code's without it, plus the changes that VASP finds in r²SCAN, since our DFT code can't add it with our PAW files that hold 4f electrons in the core."], "structure": {"cell": {"a": 7.446, "c": 3.95}, "sites": [["Dy", "3f", 0.4064, 0, 0], ["Ir", "1a", 0, 0, 0], ["Ir", "2d", "1/3", "2/3", 0.5], ["In", "3g", 0.7441, 0, 0.5]], "relaxed_in": "r²SCAN", "starting_structure": "a calculated one from the Materials Project"}, "values": {"plasma_frequency_eV": 3.22, "rms_fermi_velocity_1e5_m_per_s": 3.83, "resistivity_times_mean_free_path_1e-16_ohm_m2": 19.6, "lowest_plasma_frequency_eV": 2.61, "highest_plasma_frequency_eV": 4.18, "resistivity_times_mean_free_path_along_best_axis_1e-16_ohm_m2": 11.5, "resistivity_times_mean_free_path_along_worst_axis_1e-16_ohm_m2": 30.3}, "ground_state": {"method": "r²SCAN", "program": "our DFT code", "energy_above_hull_meV_per_atom": 0, "magnetic_order_without_4f_moments": "none"}, "notes_on_the_results": {"notes": ["The plasma frequency is 2.61 eV in the ab plane and 4.18 along c, with a root mean square of 3.22. On their own k-mesh, these sums have 0.57 states per eV and atom at the Fermi level.", "The resistivity times λ is 30.3 × 10⁻¹⁶ Ω m² in the ab plane and 11.5 along c, with a harmonic mean of 19.6."]}, "run_times": {"this_property": ["Our DFT code, r²SCAN single point with band energies, 2 runs (9 atoms, 270 k-points): 23 s (bands at 56 k-points) and 31 s (bands at 108 k-points) on 4 vCPUs (AMD EPYC).", "Our DFT code, r²SCAN single point with band energies, 3 runs (9 atoms, 270 k-points): from 20 s (bands at 240 k-points) to 26 s (bands at 320 k-points) on 16 vCPUs (AMD EPYC), summing to 69 s.", "BoltzTraP2, band interpolation and Boltzmann transport, 3 runs (9 atoms, 6 bands): from 5 s (56 irreducible k-points) to 5 s (240 irreducible k-points) on 4 vCPUs (AMD EPYC), summing to 15 s.", "Together these used 23 vCPU-minutes."]}}